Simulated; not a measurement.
{"material": "amorphous SiO₂/largely crystalline HfO₂ with an oxide layer of 50% Ca and 50% Ta", "family": "dipole layers between amorphous silica and largely crystalline hafnia", "design": {"dopant": "Ta", "codopant": "Ca", "share": 50}, "added_cations_1e14_per_cm2": {"Ca": 3.63, "Ta": 3.63}, "method": "Learned potentials made this structure. NEP89 quenched the two films, and PET-MAD relaxed them, and then, with every mass set to 25 u, melted the middle of the stack at 5000 K, held it at 3200 K for 4.5 ps, cooled it to 1400 K in 9 ps and then to 100 K, and relaxed it. r²SCAN at 500 eV (PAW, Γ point, dipole correction) then relaxed it for up to 12 steps, towards 0.12 eV/Å. Atoms tagged 0 stayed where the potentials put them, and those tagged 2 moved as one body. The undoped stacks' and crystalline oxides' values were calculated beforehand in the DFT code, with the same PAW files. A threshold shift is the vacuum step of a blank, which is the same stack with a layer of HfO₂, less this stack's.", "check_against_measurements": "This method missed its check: for six elements, differences between mean shifts were 0.32 V off, where 0.25 was allowed and predicting no change gives 0.44. That supports a large change's direction, and not its size. The other quantities are unchecked. No measured shift was compared for Ca.", "limits": "There is no silicon channel, gate metal or fixed charge, and the layer was put at the interface by hand. The potentials have no explicit long-range electrostatics. PET-MAD's energies favour large dipoles more than r²SCAN's do, so it probably exaggerates differences between layers. The slab's free faces can set its gap. The melt's height is fixed by an assumed volume for each oxide, which the added thickness mostly repeats.", "note": "This is one small glass. Its step scatters from glass to glass by 0.6 to 1.2 V, depending on the layer, so only the mean of many is a prediction. A state's shares are as the DFT code divides it among the atoms, and another division would give other shares.", "zero_of_the_shifts": "The blank only adds HfO₂ to HfO₂, which should shift nothing, yet its vacuum step lies 0.26 ± 0.05 V from that of the stack with no layer, for an unknown cause. So the zero of these shifts is unsure by about that much, and those from the blank were mostly more negative than the measured ones.", "threshold_shift_of_all_cells_V": {"mean": -0.554, "standard_error": 0.076, "cells": 128, "mean_from_the_stack_with_no_layer": -0.289}, "r2SCAN": {"vacuum_step_hafnia_less_silica_eV": -1.485, "slab_gap_eV": 4.254, "highest_filled_state_shares": {"O": 0.96, "Si": 0.0, "Hf": 0.02, "Ca": 0.01, "Ta": 0.02}, "lowest_empty_state_shares": {"O": 0.37, "Si": 0.0, "Hf": 0.13, "Ca": 0.01, "Ta": 0.49}, "threshold_shift_V": -0.141, "largest_force_left_eV_per_angstrom": 0.101, "dopants": {"Ca": {"effective_coordination_number": 4.48, "oxygen_bond_angstrom": 2.32, "share_of_its_oxygens_on_Si": 0.47, "share_of_its_oxygens_on_Hf": 0.6}, "Ta": {"effective_coordination_number": 5.48, "oxygen_bond_angstrom": 1.964, "share_of_its_oxygens_on_Si": 0.17, "share_of_its_oxygens_on_Hf": 0.61}}, "Si_O_Si_bridges": 44, "oxygens_on_one_Si": 8, "O_O_bonds": 0}, "structure_from_the_learned_potentials": {"cell_angstrom": [10.5, 10.5, 29.0], "elements": "O Si O O O O O O O O O O O Si Si Si O O Si Si O O O O Si Si O Si Si O Si O Si O O O O Si O Si Si O O O Si O O O O O Si O O O O O O O Si O Si O Si O O Si Si Si Si O O O O Hf O O O Hf O O O Hf O O Hf O O Hf Hf O O Hf O O O O Hf O O O O Hf Hf O Hf O Hf Hf O Hf O O O Hf O O Hf O O Hf O O O Hf Hf O Hf O O O O Hf Hf O O Hf O O O O O Hf O O Ca O O O O O Ca O Ca O O O O Ta O Ta Ta O O Ta O Ca", "tags": "1001100011101111001100100000111001101100011111010110100111100001110011001211212221112211222111111221212222212112122211212211211122122112211122211111111111111111111111", "positions_angstrom": [[8.074, 6.294, 15.569], [8.002, 7.991, 5.908], [7.133, 3.147, 7.279], [7.823, 6.566, 9.355], [2.521, 6.542, 10.905], [8.863, 3.274, 5.371], [6.727, 7.056, 5.521], [1.797, 2.548, 8.358], [4.846, 7.546, 14.086], [2.176, 8.032, 14.472], [3.276, 8.789, 12.326], [3.029, 1.208, 6.444], [0.783, 5.704, 15.993], [6.72, 0.901, 13.534], [9.606, 0.897, 13.258], [3.637, 8.589, 13.884], [7.755, 9.486, 5.246], [6.931, 1.698, 5.022], [4.488, 2.815, 12.618], [2.442, 8.15, 11.104], [6.109, 5.636, 7.654], [7.339, 0.576, 7.382], [0.666, 2.612, 10.474], [2.779, 5.827, 8.26], [5.842, 5.8, 6.067], [6.678, 1.872, 8.149], [9.803, 2.257, 7.827], [6.895, 0.259, 5.824], [4.647, 9.161, 9.366], [2.924, 2.449, 12.18], [1.903, 3.368, 11.249], [10.271, 7.116, 8.039], [10.006, 3.238, 6.508], [0.966, 8.797, 11.088], [5.358, 1.823, 13.76], [5.298, 10.439, 5.826], [4.972, 5.785, 9.912], [6.062, 1.076, 10.787], [10.113, 4.796, 6.954], [2.876, 5.554, 6.66], [8.895, 7.682, 8.697], [7.1, 1.699, 9.692], [5.301, 2.398, 11.275], [5.136, 10.409, 10.226], [0.456, 3.626, 13.523], [9.667, 0.002, 11.898], [8.03, 8.326, 7.492], [2.905, 4.14, 10.254], [1.516, 6.285, 6.075], [6.776, 10.381, 14.783], [10.278, 9.766, 10.562], [4.183, 9.732, 7.991], [6.73, 0.303, 12.043], [0.881, 2.665, 5.859], [4.234, 6.1, 5.936], [9.206, 8.782, 9.843], [9.726, 4.316, 14.275], [3.233, 8.611, 9.813], [3.33, 5.624, 9.805], [3.01, 3.944, 6.466], [10.464, 6.344, 6.615], [6.355, 4.455, 5.252], [4.367, 0.51, 7.029], [1.014, 4.36, 12.2], [0.24, 0.352, 9.422], [6.195, 6.484, 9.044], [2.219, 2.569, 6.778], [7.271, 3.165, 5.666], [0.439, 1.923, 9.018], [5.776, 8.05, 9.133], [9.401, 7.14, 5.609], [5.075, 1.674, 7.932], [7.499, 9.952, 19.888], [9.172, 10.073, 23.55], [5.529, 9.696, 18.16], [9.154, 7.536, 18.539], [5.672, 8.609, 22.157], [9.219, 5.93, 19.802], [2.172, 0.832, 21.97], [2.173, 3.357, 22.158], [7.423, 0.866, 23.926], [7.292, 8.408, 18.635], [3.908, 4.712, 20.114], [7.573, 4.686, 19.644], [7.421, 7.49, 22.446], [3.92, 6.117, 23.918], [5.678, 7.166, 18.363], [3.878, 3.218, 18.713], [2.172, 10.074, 23.551], [3.923, 8.925, 23.978], [9.17, 0.826, 21.967], [5.658, 0.554, 19.846], [9.94, 0.06, 14.638], [7.85, 3.844, 16.52], [7.39, 1.349, 16.958], [7.392, 7.129, 20.325], [7.205, 3.052, 18.25], [3.922, 0.867, 23.922], [2.172, 8.607, 22.159], [9.769, 4.974, 18.023], [5.673, 6.083, 21.965], [2.182, 5.867, 19.887], [3.922, 2.242, 22.451], [9.172, 3.352, 22.162], [5.672, 4.826, 23.547], [7.419, 3.676, 23.977], [3.921, 7.493, 22.448], [8.532, 10.494, 16.217], [7.421, 8.924, 23.973], [3.883, 8.517, 18.66], [3.93, 9.963, 20.156], [0.423, 3.674, 23.977], [0.361, 9.989, 20.136], [5.673, 10.075, 23.55], [9.174, 8.604, 22.159], [0.419, 6.115, 23.927], [9.178, 0.753, 19.819], [3.844, 7.226, 20.27], [9.176, 6.076, 21.966], [2.152, 0.574, 19.913], [2.166, 6.081, 21.968], [3.923, 3.676, 23.976], [0.394, 2.0, 20.331], [0.41, 8.629, 18.611], [0.422, 7.487, 22.452], [2.182, 4.508, 18.214], [5.753, 5.721, 19.793], [5.404, 1.868, 18.32], [0.423, 8.923, 23.978], [7.422, 6.118, 23.918], [3.926, 1.967, 20.347], [2.172, 4.825, 23.55], [7.421, 2.239, 22.452], [0.467, 4.642, 20.136], [5.544, 4.358, 18.221], [0.422, 2.238, 22.451], [5.672, 3.359, 22.156], [7.717, 8.814, 16.717], [7.322, 1.94, 20.213], [0.492, 7.228, 20.294], [5.675, 0.833, 21.969], [9.172, 4.824, 23.55], [0.42, 0.864, 23.922], [9.224, 2.433, 18.591], [5.141, 1.16, 16.099], [0.179, 2.074, 13.149], [2.209, 9.782, 18.314], [3.851, 9.986, 14.721], [9.612, 10.286, 17.96], [3.318, 5.613, 15.856], [5.401, 5.478, 14.743], [1.805, 3.505, 14.43], [5.743, 8.579, 15.786], [3.675, 8.146, 16.662], [0.537, 3.146, 16.722], [2.051, 2.066, 18.56], [2.051, 7.17, 18.295], [9.228, 5.019, 16.032], [3.622, 2.885, 16.538], [2.193, 4.056, 16.145], [0.429, 3.304, 18.691], [4.67, 4.257, 13.199], [0.666, 8.471, 16.547], [2.056, 7.172, 16.19], [8.178, 1.64, 13.577], [1.62, 10.214, 15.48]]}, "structure_after_r2SCAN": {"cell_angstrom": [10.5, 10.5, 29.0], "elements": "O Si O O O O O O O O O O O Si Si Si O O Si Si O O O O Si Si O Si Si O Si O Si O O O O Si O Si Si O O O Si O O O O O Si O O O O O O O Si O Si O Si O O Si Si Si Si O O O O Hf O O O Hf O O O Hf O O Hf O O Hf Hf O O Hf O O O O Hf O O O O Hf Hf O Hf O Hf Hf O Hf O O O Hf O O Hf O O Hf O O O Hf Hf O Hf O O O O Hf Hf O O Hf O O O O O Hf O O Ca O O O O O Ca O Ca O O O O Ta O Ta Ta O O Ta O Ca", "tags": "1001100011101111001100100000111001101100011111010110100111100001110011001211212221112211222111111221212222212112122211212211211122122112211122211111111111111111111111", "positions_angstrom": [[8.024, 6.125, 15.724], [8.002, 7.991, 5.908], [7.133, 3.147, 7.279], [7.813, 6.572, 9.354], [2.487, 6.579, 10.874], [8.863, 3.274, 5.371], [6.727, 7.056, 5.521], [1.797, 2.548, 8.358], [4.637, 7.508, 14.297], [1.976, 7.942, 14.658], [3.114, 8.711, 12.487], [3.029, 1.208, 6.444], [0.601, 5.544, 16.213], [6.624, 0.851, 13.603], [9.506, 0.796, 13.371], [3.416, 8.526, 14.052], [7.755, 9.486, 5.246], [6.931, 1.698, 5.022], [4.43, 2.789, 12.669], [2.399, 8.171, 11.15], [6.109, 5.636, 7.654], [7.339, 0.576, 7.382], [0.622, 2.697, 10.477], [2.779, 5.827, 8.26], [5.842, 5.8, 6.067], [6.678, 1.872, 8.149], [9.803, 2.257, 7.827], [6.895, 0.259, 5.824], [4.66, 9.195, 9.38], [2.876, 2.418, 12.209], [1.853, 3.379, 11.324], [10.271, 7.116, 8.039], [10.006, 3.238, 6.508], [0.928, 8.813, 11.09], [5.258, 1.778, 13.814], [5.298, 10.439, 5.826], [4.951, 5.786, 9.912], [6.065, 1.11, 10.82], [10.113, 4.796, 6.954], [2.876, 5.554, 6.66], [8.895, 7.682, 8.697], [7.086, 1.74, 9.707], [5.289, 2.414, 11.34], [5.17, 10.463, 10.186], [0.394, 3.474, 13.666], [9.583, -0.081, 11.989], [8.03, 8.326, 7.492], [2.852, 4.174, 10.34], [1.516, 6.285, 6.075], [6.632, 10.343, 14.87], [10.223, 9.777, 10.612], [4.183, 9.732, 7.991], [6.633, 0.281, 12.098], [0.881, 2.665, 5.859], [4.234, 6.1, 5.936], [9.187, 8.795, 9.837], [9.646, 4.109, 14.451], [3.265, 8.721, 9.947], [3.306, 5.629, 9.814], [3.01, 3.944, 6.466], [10.464, 6.344, 6.615], [6.355, 4.455, 5.252], [4.367, 0.51, 7.029], [0.965, 4.272, 12.376], [0.198, 0.407, 9.518], [6.183, 6.487, 9.047], [2.219, 2.569, 6.778], [7.271, 3.165, 5.666], [0.427, 1.956, 9.041], [5.755, 8.051, 9.137], [9.401, 7.14, 5.609], [5.075, 1.674, 7.932], [7.271, 9.761, 20.077], [8.918, 9.857, 23.764], [5.294, 9.505, 18.398], [8.903, 7.364, 18.739], [5.418, 8.393, 22.37], [8.975, 5.748, 20.002], [1.918, 0.616, 22.184], [1.919, 3.142, 22.372], [7.169, 0.65, 24.14], [7.036, 8.222, 18.822], [3.661, 4.519, 20.336], [7.343, 4.502, 19.856], [7.167, 7.275, 22.66], [3.667, 5.901, 24.132], [5.417, 6.976, 18.583], [3.652, 3.037, 18.927], [1.919, 9.858, 23.765], [3.669, 8.709, 24.192], [8.916, 0.611, 22.181], [5.42, 0.371, 20.041], [9.762, -0.017, 14.792], [7.619, 3.695, 16.713], [7.198, 1.172, 17.142], [7.144, 6.94, 20.53], [6.984, 2.883, 18.445], [3.669, 0.651, 24.135], [1.919, 8.391, 22.373], [9.553, 4.798, 18.227], [5.419, 5.867, 22.179], [1.939, 5.682, 20.09], [3.668, 2.026, 22.665], [8.918, 3.136, 22.376], [5.418, 4.61, 23.761], [7.165, 3.461, 24.19], [3.667, 7.277, 22.662], [8.334, 10.324, 16.391], [7.167, 8.709, 24.187], [3.637, 8.342, 18.889], [3.688, 9.771, 20.375], [0.17, 3.458, 24.19], [0.098, 9.79, 20.35], [5.419, 9.86, 23.764], [8.92, 8.388, 22.372], [0.166, 5.899, 24.14], [8.934, 0.561, 20.021], [3.582, 7.033, 20.486], [8.922, 5.86, 22.179], [1.902, 0.39, 20.127], [1.913, 5.865, 22.182], [3.669, 3.46, 24.19], [0.162, 1.803, 20.534], [0.16, 8.446, 18.815], [0.168, 7.271, 22.666], [1.96, 4.337, 18.43], [5.508, 5.536, 20.01], [5.181, 1.684, 18.499], [0.169, 8.708, 24.192], [7.168, 5.902, 24.132], [3.687, 1.768, 20.546], [1.918, 4.609, 23.763], [7.167, 2.023, 22.666], [0.225, 4.442, 20.348], [5.316, 4.177, 18.456], [0.169, 2.023, 22.664], [5.418, 3.143, 22.37], [7.445, 8.682, 16.893], [7.077, 1.747, 20.414], [0.25, 7.031, 20.49], [5.421, 0.617, 22.183], [8.918, 4.608, 23.764], [0.166, 0.648, 24.136], [8.992, 2.263, 18.811], [4.995, 1.196, 16.16], [0.126, 1.933, 13.245], [1.954, 9.602, 18.548], [3.619, 9.931, 14.888], [9.394, 10.126, 18.147], [3.119, 5.496, 16.066], [5.198, 5.436, 14.87], [1.713, 3.342, 14.619], [5.452, 8.625, 15.982], [3.423, 8.075, 16.865], [0.333, 2.996, 16.912], [1.814, 1.884, 18.762], [1.82, 6.99, 18.479], [9.076, 4.796, 16.205], [3.425, 2.763, 16.755], [1.991, 3.934, 16.35], [0.203, 3.12, 18.898], [4.581, 4.224, 13.276], [0.442, 8.332, 16.738], [1.849, 7.056, 16.373], [8.086, 1.578, 13.632], [1.426, 10.109, 15.747]]}, "run_times": ["melt and quench of 2 cells with the learned potential PET-MAD, 64 runs (166 atoms): 2,098 to 5,606 s each on 4 vCPUs (AMD EPYC, Intel Xeon).", "r²SCAN relaxation, 128 runs (166 atoms): 123 to 838 s each on 16 vCPUs (AMD EPYC, Intel Xeon).", "HSE06 single point, 4 runs (166 atoms): 647 to 908 s each on 16 vCPUs (AMD EPYC, Intel Xeon)."]}